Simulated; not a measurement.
{"film": "amorphous In–Ga oxide (In:Ga = 2:1)", "defect": "one added H", "method": "Plane-wave PAW DFT in VASP 6.6.1, with the potentials In_d, Ga_d_GW, Zn, O and H, at 450 eV, in a periodic amorphous cell of about 72 metal atoms, made self-consistent at the one k-point (¼, ¼, ¼). Each run begins with a rough one in PBEsol, which in a charged cell gives a BRMIX warning, as it starts from neutral atoms. Every run is a single point at a structure that r²SCAN relaxed in our DFT code, in a cell that a learned potential had quenched. A defect's structure is a minimum from a search about one site. It needn't be the lowest there, nor its charge the stable one. The cell has one defect for about 100 O, and a uniform background cancels any charge. Its O are matched to the perfect film's by the least movement, which also names any vacant site, and a distance from the defect is from the nearest of that site and its H. The O K edge is the absorption of X-rays by one O's 1s electron, in the dipole approximation, as the mean of three polarisations. The cell is made self-consistent, without spin, with a whole 1s electron or half of one taken from that O and from the cell, in the meta-GGA r²SCAN or LAK. With that density held, the empty levels are found at four special k-points. A line's energy is its level, plus the cost in total energy of the whole hole in the same functional, plus one constant for each method, which puts crystalline ZnO's highest peak at 537.6 eV, the median of seven published spectra, which span 1.1 eV. Lines are Gaussians, 1 eV wide at half height, and there are no vibrations or excitations of a second electron. Everything is for 528 to 548 eV. The edge is where the cross-section first reaches 0.25 Mb, the mean energy is weighted by it, and a peak is a maximum that stands out by 3% of the highest. An initial-state shift is the depth of r²SCAN's 1s level with no hole, less the mean in the perfect cell. For that, the levels of the half of the atoms that lie furthest from the defect are aligned with the perfect cell's. The O is the hydroxyl's, or at a vacancy the one within 4 Å whose level the vacancy changes most, up or down. It's compared with the O at the same site of the perfect film. A film's spectrum would be the mean over all its O. The initial-state shifts aren't corrected for the charged defect's periodic images or background. In, Ga and Zn count as bonded to O within 2.65, 2.35 and 2.5 Å, and to H within 2.45, 2.2 and 2.25, and H to O within 1.3.", "film's_making": "The film is modelled by 8 cubic, periodic and stoichiometric cells of 180 atoms, with no surface and no hydrogen of their own. A learned potential cooled each from a melt, at 10 K/ps from 1,900 to 700 K, at no pressure. r²SCAN relaxed the cells to zero pressure, though a cube keeps a shear stress of about 1 GPa, and aged them: it put a vacancy (neutral, and +2) or a proton at each O, or a hydride beside each metal atom, relaxed, undid that and relaxed again, and kept any form that was over 0.04 eV lower with no O–O or metal–metal bond. A wider search can still find lower ones. A sputtered or ALD film isn't made so, and its structure may differ.", "known_errors": "At three sites in r²SCAN with a whole hole, a 3×3×3 mesh in place of the four k-points changed the cross-section by 1% on average, and moved the edge and peaks by at most 0.1 eV, though a faint peak can come or go. No larger cell was tried, and no second code has repeated a spectrum.", "lab_check": "Six measured peaks of crystalline β-Ga₂O₃, In₂O₃ and Mg(OH)₂ were compared with our nearest ones. On the scale that we had fixed beforehand, from the highest peaks of ZnO and MgO, r²SCAN's with a whole hole were 1.0 eV off on average, or 30% of the peaks' spacing, which misses our bar of 15%. That matched different peaks of MgO, so after seeing the spectra we set the scale here on ZnO alone. On it the miss is 0.5 eV (15%) with a whole hole in either functional, which is no fresh test. Half a hole does as well on the oxides, but gives no separate first peak in the hydroxide. The heights weren't checked, and we found no measured spectrum of a film like these or of a defect.", "series": "O K edges: added H atoms in amorphous In–Ga oxide (In:Ga = 2:1)", "cell": {"name": "cell 1, site 134", "atoms_with_no_defect": "In48 Ga24 O108", "side_Å": 13.25, "film's_density_g/cm³": 6.44}, "charge": "+1", "hydrogen_is": "a hydroxyl", "atoms_within_4_Å_of_the_defect_or_described_below,_by_their_numbers_in_this_cell,_xyz_in_Å": "H 180: 0.00 0.00 0.00; O 170: -0.64 -0.74 -0.09; O 134: 0.65 1.48 -0.81; Ga 64: 0.35 -2.33 0.29; In 44: -1.05 0.90 -1.96; O 81: -1.89 1.54 -0.10; Ga 65: -0.07 2.47 0.64; Ga 51: -2.47 -0.11 0.67; O 145: 1.17 0.22 2.40; O 120: 2.05 -1.60 0.88; In 0: 2.58 0.65 0.91; O 85: 0.97 -0.09 -3.00; O 144: 1.82 2.64 1.25; O 109: -0.80 2.44 2.32; O 89: 1.40 -2.91 -1.30; O 83: 0.11 -2.60 2.33; O 147: -1.17 -3.30 0.09; O 119: -2.55 -0.60 2.43; Ga 63: 1.58 -1.51 2.87; In 47: 2.13 1.68 -2.41; O 99: -3.40 -1.30 -0.47; O 130: 3.45 0.90 -0.97; Ga 68: 1.72 -1.76 -2.81; O 91: -1.69 -0.13 -3.59", "about_this_form": ["A wider search in r²SCAN has since found a lower form at this site and charge.", "The film doesn't go back once this defect is undone, so its changes include a lasting rearrangement."], "O": "atom 170", "is": "a hydroxyl's O", "neighbours_(and_how_many_O_each_metal_has)": "Ga at 1.91 Å (5 O), Ga at 2.08 Å (5 O), In at 2.52 Å (6 O); H at 0.978 Å", "from_the_defect_Å": 0.98, "in_the_perfect_film": "Ga at 1.81 Å (4 O), Ga at 2.00 Å (5 O), In at 2.19 Å (6 O)", "moved_from_there_Å": 0.66, "initial-state_shift_in_r²SCAN_eV": 1.08, "of_which_the_change_from_the_perfect_film_eV": 0.93, "absorption_in_the_perfect_film": {"cross-section_in_Mb_at_every_0.5_eV_from_528_eV": {"r²SCAN, whole hole": "0.00 0.00 0.00 0.00 0.00 0.00 0.02 0.06 0.14 0.32 0.63 0.93 1.09 1.19 1.11 0.91 0.75 0.65 0.61 0.58 0.59 0.61 0.61 0.62 0.68 0.67 0.60 0.57 0.52 0.41 0.35 0.32 0.31 0.30 0.29 0.29 0.28 0.28 0.30 0.33 0.36", "r²SCAN, half a hole": "0.00 0.00 0.00 0.00 0.00 0.01 0.04 0.08 0.16 0.31 0.52 0.72 0.94 1.11 1.18 1.15 1.01 0.87 0.77 0.72 0.71 0.71 0.72 0.82 0.87 0.79 0.74 0.75 0.67 0.54 0.46 0.42 0.39 0.36 0.34 0.34 0.33 0.33 0.36 0.37 0.38", "LAK, whole hole": "0.00 0.00 0.00 0.00 0.00 0.01 0.02 0.06 0.15 0.35 0.67 0.93 1.07 1.16 1.07 0.86 0.70 0.62 0.60 0.57 0.57 0.58 0.57 0.59 0.65 0.63 0.57 0.54 0.50 0.41 0.35 0.32 0.31 0.30 0.29 0.28 0.27 0.27 0.29 0.33 0.36"}, "peaks_in_eV_(and_Mb)": {"r²SCAN, whole hole": "534.5 (1.20), 540.2 (0.69)", "r²SCAN, half a hole": "535.1 (1.18), 539.9 (0.87)", "LAK, whole hole": "534.5 (1.16), 540.1 (0.65)"}, "edge_eV": {"r²SCAN, whole hole": 532.35, "r²SCAN, half a hole": 532.32, "LAK, whole hole": 532.28}, "mean_energy_eV": {"r²SCAN, whole hole": 538.47, "r²SCAN, half a hole": 538.79, "LAK, whole hole": 538.43}}, "absorption_with_the_defect": {"cross-section_in_Mb_at_every_0.5_eV_from_528_eV": {"r²SCAN, whole hole": "0.00 0.00 0.00 0.00 0.00 0.00 0.00 0.00 0.00 0.01 0.04 0.10 0.23 0.43 0.66 0.88 1.17 1.34 1.19 0.98 0.92 1.01 1.14 1.19 1.09 0.99 0.89 0.71 0.54 0.40 0.34 0.32 0.31 0.31 0.29 0.27 0.28 0.32 0.34 0.32 0.31", "r²SCAN, half a hole": "0.00 0.00 0.00 0.00 0.00 0.00 0.00 0.00 0.01 0.03 0.06 0.13 0.23 0.34 0.41 0.54 0.77 0.94 1.00 1.00 0.93 0.95 1.11 1.24 1.23 1.25 1.41 1.36 1.05 0.71 0.54 0.49 0.45 0.38 0.33 0.32 0.35 0.39 0.40 0.39 0.38", "LAK, whole hole": "0.00 0.00 0.00 0.00 0.00 0.00 0.00 0.00 0.00 0.01 0.04 0.10 0.22 0.42 0.67 0.87 1.13 1.33 1.22 0.98 0.90 0.97 1.08 1.16 1.09 0.96 0.84 0.69 0.54 0.41 0.34 0.32 0.31 0.30 0.30 0.28 0.28 0.31 0.35 0.34 0.31"}, "peaks_in_eV_(and_Mb)": {"r²SCAN, whole hole": "536.5 (1.34), 539.4 (1.19)", "r²SCAN, half a hole": "537.2 (1.01), 541.2 (1.43)", "LAK, whole hole": "536.5 (1.33), 539.5 (1.16)"}, "edge_eV": {"r²SCAN, whole hole": 534.05, "r²SCAN, half a hole": 534.09, "LAK, whole hole": 534.09}, "mean_energy_eV": {"r²SCAN, whole hole": 539.46, "r²SCAN, half a hole": 540.19, "LAK, whole hole": 539.48}}, "change_from_the_perfect_film_eV": {"edge": {"r²SCAN, whole hole": 1.7, "r²SCAN, half a hole": 1.77, "LAK, whole hole": 1.81}, "mean energy": {"r²SCAN, whole hole": 0.98, "r²SCAN, half a hole": 1.4, "LAK, whole hole": 1.04}}, "run_times": ["r²SCAN ground state, with core levels and field gradients, in VASP, 2 runs (180 to 181 atoms): 968 to 1,201 s each on 16 vCPUs (AMD EPYC).", "r²SCAN single point with a core hole, and its absorption at that density, in VASP, 2 runs (180 to 181 atoms): 2,177 to 2,398 s each on 16 vCPUs (Intel Xeon).", "r²SCAN single point with half a core hole, and its absorption at that density, in VASP, 2 runs (180 to 181 atoms): 3,130 to 3,283 s each on 16 vCPUs (AMD EPYC).", "LAK single point with a core hole, and its absorption at that density, in VASP, 2 runs (180 to 181 atoms): 2,589 to 2,918 s each on 16 vCPUs (AMD EPYC, Intel Xeon).", "LAK ground state, with core levels and field gradients, in VASP, 2 runs (180 to 181 atoms): 611 to 1,575 s each on 16 vCPUs (AMD EPYC)."]}